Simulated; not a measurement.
{"formula": "Sc3P2Te", "space_group": "P-3m1", "property": "electric field gradients and quadrupole couplings", "method": {"name": "r²SCAN", "program": "dft", "known_error": "In our tests on 74 crystals, 83 quadrupole couplings of various elements lay typically 10% from the measured ones, and within 25% four times in five, though small ones can be far off."}, "notes": ["The gradients are for atoms at rest. Vzz is the tensor's principal value of largest size. A coupling is the size of eQVzz/h, for the isotope's tabulated quadrupole moment Q (Stone, IAEA, INDC(NDS)-0833, 2021). A site's number counts its element's sites in the structure's order.", "Spin–orbit coupling is left out, which can move the gradients at and beside Te. In our tests it moved some heavy elements' by next to nothing, and Bi's in Bi₂Se₃ by over half."], "caution": "Some of these results are doubtful; see the notes after them.", "values": {"sites": {"Sc1": {"Vzz_1e21_V_per_m2": -0.06, "asymmetry": 0.0, "Vzz_axis": "along c", "isotope": "45Sc", "quadrupole_coupling_size_MHz": 0.319, "highest_NQR_line_MHz": 0.068}, "Sc2": {"Vzz_1e21_V_per_m2": 0.48, "asymmetry": 0.0, "Vzz_axis": "along c", "isotope": "45Sc", "quadrupole_coupling_size_MHz": 2.53, "highest_NQR_line_MHz": 0.542}, "P": {"Vzz_1e21_V_per_m2": 0.34, "asymmetry": 0.0}, "Te": {"Vzz_1e21_V_per_m2": 6.29, "asymmetry": 0.0}}}, "structure": {"cell": {"a": 3.863, "c": 9.668}, "sites": [["Sc", "1a", 0, 0, 0], ["Sc", "2d", "1/3", "2/3", 0.2952], ["P", "2d", "1/3", "2/3", 0.8437], ["Te", "1b", 0, 0, 0.5]], "relaxed_in": "r²SCAN", "starting_structure": "a calculated one from the Open Quantum Materials Database"}, "ground_state": {"method": "r²SCAN", "program": "dft", "energy_above_hull_meV_per_atom": 23, "magnetic_order": "none"}, "notes_on_the_results": {"notes": ["At P and Te, a coarser mesh of k-points may change the gradient by up to a quarter, or by 0.04 × 10²¹ V/m² where it is small.", "The remaining notes are on the crystal's structure and ground state.", "The crystal lies 23 meV per atom above another structure of this formula, one from Alexandria in space group P6_3/mmc."]}, "run_times": {"this_property": ["r²SCAN single point with electric field gradients (6 atoms, 3,087 k-points): 9 s on 16 vCPUs (AMD EPYC).", "r²SCAN single point with electric field gradients (6 atoms, 2,023 k-points): 29 s on 4 vCPUs (Intel Xeon).", "Together these used 4.3 vCPU-minutes."]}}